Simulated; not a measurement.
{"formula": "NiRu2PtAl4", "space_group": "R-3m", "property": "plasma frequency and Fermi velocity", "method": {"name": "r²SCAN", "program": "The DFT code and BoltzTraP2 26.3.1", "known_error": "In our tests on 28 metals, its plasma frequencies missed the measured ones by 13% in the median and were mostly too high, most of all in the magnets Fe and FeSn, at 1.7 and 2.6 times the measured."}, "notes": ["BoltzTraP2 interpolated the bands from 213 irreducible k-points. The sums over the Fermi surface are at 300 K, without spin–orbit coupling. The plasma frequency is Drude's, unscreened. All electrons are taken to have one mean free path λ, which isn't calculated. Correlations that make electrons heavier are left out."], "values": {"plasma_frequency_eV": 4.4, "rms_fermi_velocity_1e5_m_per_s": 4.94, "resistivity_times_mean_free_path_1e-16_ohm_m2": 16.3, "lowest_plasma_frequency_eV": 4.03, "highest_plasma_frequency_eV": 4.58, "resistivity_times_mean_free_path_along_best_axis_1e-16_ohm_m2": 15.5, "resistivity_times_mean_free_path_along_worst_axis_1e-16_ohm_m2": 18.1}, "structure": {"cell": {"a": 4.192, "c": 20.569}, "sites": [["Ni", "3a", 0, 0, 0], ["Ru", "6c", 0, 0, 0.2506], ["Pt", "3b", 0, 0, 0.5], ["Al", "6c", 0, 0, 0.1218], ["Al", "6c", 0, 0, 0.3725]], "relaxed_in": "r²SCAN", "starting_structure": "a calculated one from the Alexandria database"}, "ground_state": {"method": "r²SCAN", "program": "dft", "energy_above_hull_meV_per_atom": 46, "magnetic_order": "none"}, "notes_on_the_results": {"notes": ["The plasma frequency is 4.58 eV in the ab plane and 4.03 along c, with a root mean square of 4.40. On their own k-mesh, these sums have 0.40 states per eV and atom at the Fermi level.", "The resistivity times λ is 15.5 × 10⁻¹⁶ Ω m² in the ab plane and 18.1 along c, with a harmonic mean of 16.3."]}, "run_times": {"this_property": ["r²SCAN single point with band energies, 2 runs (8 atoms, 500 k-points): 11 s (bands at 98 k-points) and 13 s (bands at 213 k-points) on 4 vCPUs (AMD EPYC).", "r²SCAN single point with band energies (8 atoms, 500 k-points, bands at 320 k-points): 8 s on 16 vCPUs (AMD EPYC).", "BoltzTraP2, band interpolation and Boltzmann transport, 2 runs (8 atoms, 5 bands): 12 s (98 irreducible k-points) and 14 s (213 irreducible k-points) on 4 vCPUs (Intel Xeon).", "Together these used 5.5 vCPU-minutes."]}}